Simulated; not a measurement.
{"formula": "TiW", "space_group": "Fd-3m", "property": "dilute substitutional solute", "of": {"solute": "Al"}, "method": {"name": "r²SCAN supercell, relaxed in a fixed cell and corrected for its strain", "program": "dft", "known_error": "In pure non-magnetic metals, plain r²SCAN missed 22 measured heats of solution by 0.13 eV on average and up to 0.5, 32 changes of volume by 0.6 Å³ and up to 3.8, with transition metals' the worst, and 18 bindings with a vacancy by 0.07 eV and up to 0.2, and all three heats at saturation were 0.3 to 0.7 eV too high; no compound was checked; no magnet was checked in this functional."}, "notes": ["One atom of Al took the place of one of Ti or W in a ferromagnetic supercell of 64 atoms that repeats every 11.0 Å, and the atoms were relaxed in the fixed cell. Each of two unlike sites was calculated.", "No site between the atoms was calculated. Each relaxation kept its starting symmetry, so a lower form with less would have been missed. Zero-point motion and the entropy of vibrations are left out.", "The values leave out spin–orbit coupling.", "The remaining notes are on the crystal's structure and ground state.", "r²SCAN can give a metal moments that are too large, or that the real one lacks, and can choose the wrong order."], "structure": {"origin_choice": 2, "cell": {"a": 6.366}, "sites": [["Ti", "8a", 0.125, 0.125, 0.125], ["W", "8b", 0.375, 0.375, 0.375]], "relaxed_in": "r²SCAN", "starting_structure": "an ordered model of a disordered alloy, made by putting other elements into a structure from the Materials Project or the Crystallography Open Database and relaxing it with the learned potential PET-OMat"}, "values": {"replaces": "Ti", "heat_of_solution_from_its_element_eV": -0.67, "chemical_potential_of_the_replaced_atom_for_that_heat_from_its_element_eV": 0.0, "heat_of_solution_at_saturation_eV": 0.52, "change_of_volume_Å3_per_solute_atom": -1.8}, "ground_state": {"method": "r²SCAN", "program": "dft", "energy_above_hull_meV_per_atom": 36, "magnetic_order": "ferromagnetic"}, "notes_on_the_results": {"notes": ["Its heat of solution on Ti is −0.67 eV, counted from fcc Al (space group Fm-3m), so dissolving it gives off heat. That is for the growth of the host that favours the solute most, with a chemical potential, counted from the element at 0 K, of 0.00 eV for Ti, in equilibrium with solid TiW₄ from our own calculations. It would be −0.55 eV on W, in the growth that favours each. At saturation the heat on Ti is 0.52 eV, with chemical potentials, counted from the elements at 0 K, of −1.18 eV for Al and 0.00 eV for Ti, in equilibrium with solid TiW₄ from our own calculations and solid Ti₃Al from the Materials Project. That heat depends on how stable solid TiW₄ really is, for which only a predicted structure was used. The higher that is, the less dissolves. The host lies 36 meV per atom above its competing phases, which set the chemical potentials. Its own atoms' are on average that much higher, and one element's may be several times that, which would shift the heats.", "Relaxing moves the nearest atoms: 4 Ti by 0.01 Å outwards on average; 10 W by 0.01 Å inwards on average. By the cell's stress and the host's bulk modulus, each atom of Al would shrink the crystal by 1.8 Å³, or 11% of a mean atom's volume. The Al has next to no moment. It changes the crystal's net moment by −1.13 μB."]}, "run_times": {"this_property": ["Choice of a supercell: 3 s on 16 vCPUs (AMD EPYC).", "r²SCAN single point, 3 runs (4 atoms, 3,456 k-points, spin-polarised): 11 to 12 s each on 4 vCPUs (AMD EPYC), summing to 35 s.", "r²SCAN single point, 2 runs (64 atoms, 6×6×6 k-mesh, spin-polarised): 4.6 to 5.0 min each on 16 vCPUs (AMD EPYC).", "r²SCAN relaxation in a fixed cell, 4 runs (64 atoms, 3×3×3 k-mesh, spin-polarised): from 79 s (3 steps) to 1.9 min (4 steps) on 16 vCPUs (AMD EPYC), summing to 6.7 min.", "Together these used 4.4 vCPU-hours.", "Its runs, timed or not, include those on the perfect crystal, but not any shared ones behind its elements' energies and its competing phases."]}}